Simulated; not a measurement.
{"formula": "ZnMo2O4", "space_group": "P1", "property": "magnetic ground state among collinear orders", "method": {"name": "r²SCAN+U (U = 2.7 eV on Mo)", "program": "dft", "known_error": "On oxides and halides with a U in our tests, it told rightly whether a magnet has a net moment or is an antiferromagnet in 158 of 184, missed measured ordered moments by 0.3 μB on average, and gave an order to 10 of 11 that really have none. Its competing phases and elements may have used any of our builds. Put on one zero, their energies agreed within 0.13 meV per atom in nine of ten, but about one magnetic run in fifty ended in another state."}, "notes": ["The moments are spins alone, and a site's is that within a sphere whose radius is about 0.4 of its atom's shortest bond. That holds only a third to three quarters of a 4d or 5d ion's spin.", "A label such as Mo5 counts that element's sites, in the structure's order.", "The gap in r²SCAN+U may be too narrow, but a U on Mo or W can also open a gap in a crystal that is really a metal."], "caution": "Some of these results are doubtful; see the notes after them.", "structure": {"cell": {"a": 6.098, "b": 6.139, "c": 15.323, "alpha": 85.02, "beta": 85.47, "gamma": 61.2}, "sites": [["Zn", "1a", 0, 0, 0], ["Zn", "1a", 0.0247, 0.0154, 0.2524], ["Zn", "1a", 0.2829, 0.2733, 0.9512], ["Zn", "1a", 0.3182, 0.3089, 0.5879], ["Zn", "1a", 0.3496, 0.3372, 0.3372], ["Zn", "1a", 0.6365, 0.6255, 0.6709], ["Mo", "1a", 0.0504, 0.5112, 0.126], ["Mo", "1a", 0.1091, 0.6211, 0.7955], ["Mo", "1a", 0.1271, 0.1249, 0.7965], ["Mo", "1a", 0.3378, 0.8186, 0.4632], ["Mo", "1a", 0.5264, 0.0235, 0.1269], ["Mo", "1a", 0.5312, 0.5289, 0.1303], ["Mo", "1a", 0.5863, 0.5783, 0.9488], ["Mo", "1a", 0.6256, 0.1046, 0.7973], ["Mo", "1a", 0.6986, 0.6783, 0.2946], ["Mo", "1a", 0.8297, 0.3207, 0.4617], ["Mo", "1a", 0.8336, 0.828, 0.4603], ["Mo", "1a", 0.9855, 0.969, 0.6293], ["O", "1a", 0.0165, 0.0045, 0.3827], ["O", "1a", 0.1429, 0.6636, 0.5452], ["O", "1a", 0.1533, 0.1386, 0.5397], ["O", "1a", 0.1871, 0.1774, 0.0598], ["O", "1a", 0.2448, 0.671, 0.037], ["O", "1a", 0.285, 0.8062, 0.7174], ["O", "1a", 0.3048, 0.3028, 0.7171], ["O", "1a", 0.3667, 0.3372, 0.2068], ["O", "1a", 0.3839, 0.8308, 0.2138], ["O", "1a", 0.4334, 0.4271, 0.8702], ["O", "1a", 0.4353, 0.9447, 0.8832], ["O", "1a", 0.5169, 0.5129, 0.3795], ["O", "1a", 0.5209, 0.9833, 0.3781], ["O", "1a", 0.6635, 0.6388, 0.5398], ["O", "1a", 0.669, 0.2385, 0.0394], ["O", "1a", 0.6732, 0.1302, 0.5451], ["O", "1a", 0.7193, 0.7012, 0.0522], ["O", "1a", 0.8004, 0.8049, 0.7126], ["O", "1a", 0.8113, 0.2712, 0.7142], ["O", "1a", 0.8473, 0.3733, 0.2117], ["O", "1a", 0.8662, 0.8442, 0.1999], ["O", "1a", 0.9507, 0.4314, 0.8821], ["O", "1a", 0.9544, 0.9426, 0.8735], ["O", "1a", 0.9993, 0.51, 0.3824]], "relaxed_in": "r²SCAN+U (U = 2.7 eV on Mo)", "starting_structure": "a calculated one from the Materials Project"}, "values": {"magnetic_order": "antiferromagnetic", "kind_of_order_is_decided_in_this_method": true, "net_moment_μB_per_formula_unit": 0.0, "site_moments_μB": {"Mo5": [1.7, -1.7], "Mo7": [1.7, -1.7], "Mo9": [1.73, -1.73], "Mo10": [1.72, -1.72], "Mo12": [1.74, -1.74], "Mo2": [1.69, -1.69], "Mo8": [1.7, -1.7], "Mo3": [1.67, -1.67], "Mo11": [1.71, -1.71], "Mo4": [1.72, -1.72], "Mo1": [1.7, -1.7], "Mo6": [1.66, -1.66], "O17": [0.04, -0.04], "O15": [0.03, -0.03]}, "list_of_orders": [{"order": "the ground state's order (spins opposed in all of the Mo6–Mo7 pairs at 2.78 Å, all of the Mo1–Mo6 pairs at 2.99 Å, all of the Mo2–Mo3 pairs at 2.99 Å, all of the Mo1–Mo5 pairs at 3.00 Å, all of the Mo5–Mo9 pairs at 3.09 Å, none of the Mo1–Mo7 pairs at 3.93 Å, none at 4.23 Å and all of the Mo5–Mo7 pairs at 4.31 Å)", "energy_meV_per_magnetic_atom": -295}, {"order": "spins opposed in all of the Mo6–Mo7 pairs at 2.78 Å, all of the Mo1–Mo6 pairs at 2.99 Å, all of the Mo2–Mo3 pairs at 2.99 Å, none of the Mo1–Mo5 pairs at 3.00 Å, none of the Mo5–Mo9 pairs at 3.09 Å, all of the Mo1–Mo7 pairs at 3.93 Å, none at 4.23 Å and none of the Mo5–Mo7 pairs at 4.31 Å", "energy_meV_per_magnetic_atom": -249}, {"order": "spins opposed in all of the Mo6–Mo7 pairs at 2.78 Å, all of the Mo1–Mo6 pairs at 2.99 Å, none of the Mo2–Mo3 pairs at 2.99 Å, all of the Mo1–Mo5 pairs at 3.00 Å, all of the Mo5–Mo9 pairs at 3.09 Å, none of the Mo1–Mo7 pairs at 3.93 Å, none at 4.23 Å and all of the Mo5–Mo7 pairs at 4.31 Å", "energy_meV_per_magnetic_atom": -244}, {"order": "spins opposed in all of the Mo6–Mo7 pairs at 2.78 Å, none of the Mo1–Mo6 pairs at 2.99 Å, none of the Mo2–Mo3 pairs at 2.99 Å, none of the Mo1–Mo5 pairs at 3.00 Å, all of the Mo5–Mo9 pairs at 3.09 Å, all of the Mo1–Mo7 pairs at 3.93 Å, all at 4.23 Å and all of the Mo5–Mo7 pairs at 4.31 Å", "energy_meV_per_magnetic_atom": -210}, {"order": "parallel spins", "energy_meV_per_magnetic_atom": 0}]}, "ground_state": {"method": "r²SCAN+U", "program": "dft", "energy_above_hull_meV_per_atom": 36}, "notes_on_the_results": {"notes": ["By their coarse meshes of k-points, the list's energies can be several meV off.", "The crystal's relaxation began in space group Cm with 42 atoms in the primitive cell, and didn't keep that symmetry.", "The crystal lies 36 meV per atom above another structure of this formula, one from the Materials Project in space group Fd-3m.", "Spins are opposed in all of the Mo6–Mo7 pairs at 2.78 Å and in all of the Mo3–Mo8 pairs at 2.98 Å. The pairs that O bridges at over 140° are Mo–O–Mo at 4.23 Å (144°), all parallel; and Mo–O–Mo at 4.31 Å (149°), all opposed.", "No state is clearly lower than this one, of those found from 87 collinear starts. The list's distances and energies, per Mo, are from rougher runs with fewer k-points, on one structure close to the final one. With the two compared states relaxed and with the full k-points, this state lies 240 meV per Mo below parallel spins. With the full k-points, and relaxed, the order that promised the most (at −249 in the rougher runs) lies 0.4 meV per Mo below this state. The comparison of the orders leaves out another run of the search, which is ferrimagnetic, with a net 1.0 μB per formula unit, and lies 14.1 meV per Mo above this state. The list leaves out further states, from −236 up.", "A U works against bonds between atoms of Mo or W, and favours moments in their place: in our tests with r²SCAN, it removed the pairs of MoO₂'s measured structure, and took the real La₂Mo₂O₇ from 9 to 67 meV per atom above the hull. This crystal has such bonds, so its energy above the hull is probably too high. Here such atoms have moments and lie near enough to bond, so those moments, the structure and any gap may be false."]}}